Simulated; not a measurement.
{"material": "W(110) on Y₂Si₂O₇(111) (thortveitite structure)", "family": "metal films on oxides and halides", "design": {"metal": "W(110)", "substrate": "Y2Si2O7(111)"}, "interface": "W(110) on Y₂Si₂O₇(111) (thortveitite structure)", "metal_structure": "bcc", "model": "A clean film on a clean face, at 0 K. It is strained to a common cell with at least six of its atoms to a layer, and never to a smaller one or a multiple of that, even where the two lattices match, so it usually meets the face at many different sites. The work of adhesion is the work to part them, or twice the metal's surface energy if that is less. The contact angle follows from it by the Young–Dupré equation.", "method": "r²SCAN+rVV10 with PAW at 450 eV, in the DFT code. The learned potential PET-MAD searched for the face's reconstruction and the film's placing, and DFT relaxed the lowest that it found, with the ceramic's lower half held and the film's outer layers rigid. There is no dipole correction. Each material's crystal and surface energy, and an insulator's band edges, were calculated once beforehand, and aren't among this design's timed runs.", "check_against_measurements": {"summary": "The work of adhesion was compared with published wetting, mostly read at second hand (Harding 1970, Ogino 1973, Li 1992, Gladkikh 2015, and others). Nearly all is of liquid drops, whose works were divided by 0.78, the median ratio of the liquids' measured tensions to the calculated surface energies. On 46 pairs, changes were 0.73 J/m² off, against 0.84 for predicting none, but changes of substrate alone were no better than predicting none, and Fe, Co and Ni on silica came out about 1 J/m² too low. So the least change is supported only for a change of metal. A single contact angle, fitted to all pairs, does better, at 0.60. Pairs that reacted in the laboratory were left out, though some are allowed here, such as Ti on MgO. The angle was not scored, and the height and the barrier are unchecked. Three pairs that were found later, on Y₂O₃ and BaTiO₃, were missed by 0.4 to 0.6 J/m², and leave those figures nearly as they are. Only 16 of the listed crystals were compared, so the rest are unchecked, as are films of Sb, Bi and compounds.", "properties": {"work of adhesion": {"bar": "missed, with an error in a change of 0.73 J/m² where at most 0.45 was allowed, and 73% of signs right where 80% were needed", "least_change_taken_as_resolved": "0.8 J/m²"}}, "failed": {"a work of adhesion's change between two substrates": "an error in a change of 0.68 J/m², against a bar of 0.45 and 0.60 for predicting no change"}}, "caution": "Some of these results are doubtful; see the notes after them.", "work_of_adhesion_J_per_m2": 1.42, "work_to_part_J_per_m2": 1.42, "work_to_part_before_sides_relax_J_per_m2": 2.89, "work_to_part_by_PET_MAD_J_per_m2": 0.96, "given_back_as_sides_relax_J_per_m2": {"film": 0.18, "ceramic": 1.29}, "contact_angle_degrees": 130, "metal_surface_energy_J_per_m2": 3.91, "ceramic_surface_energy_mean_of_both_faces_J_per_m2": 1.54, "first_layer_above_highest_ceramic_atom_angstrom": 1.45, "first_layer_to_nearest_ceramic_atom": {"W–O": {"least_angstrom": 2.13, "mean_angstrom": 2.57, "film_atoms": 13, "film_atoms_near_the_least": 8, "near_means_within_angstrom": 0.35}, "W–Y": {"least_angstrom": 2.92, "mean_angstrom": 3.58, "film_atoms": 13, "film_atoms_near_the_least": 2, "near_means_within_angstrom": 0.35}, "W–Si": {"least_angstrom": 2.62, "mean_angstrom": 3.53, "film_atoms": 13, "film_atoms_near_the_least": 2, "near_means_within_angstrom": 0.35}}, "in_the_top_angstrom_of_a_cell_of_the_bare_face": "3 O, 1 Y and 1 Si", "area_angstrom2": 87.5, "film_principal_strains": [0.0016, -0.0492], "angle_as_laid_between_film_shortest_in_plane_bond_and_face_shortest_repeat_degrees": 42.2, "k_mesh": [3, 3, 1], "electron_barrier_with_HSE06_edges_eV": 1.98, "ceramic_HSE06_gap_on_its_mesh_eV": 6.62, "barrier_range_over_the_middle_atoms_eV": 1.04, "barrier_definition": "The bulk's HSE06 conduction edge, lined up on the electrostatic potential at the slab's middle atoms, less the slab's r²SCAN+rVV10 Fermi level. The range is the span of those atoms' line-ups. That span is between single sites of a thin, relaxed slab, and isn't the mean's error. In 173 test designs the innermost atoms alone moved the mean by at most about 0.25 eV.", "bulk_HSE06_and_r2SCAN_edges_seconds_on_16_CPUs": 20, "crystals": ["Y₂Si₂O₇ is indexed in C2/m, with a = 6.875 Å, b = 8.963 Å, c = 4.717 Å, β = 101.7°, as DFT relaxed it. It started from the Crystallography Open Database's entry 2013549, which PET-MAD relaxed first."], "structure_relaxed_by_PET_MAD": {"cell_angstrom": [[4.769, 7.744, 0.0], [-6.528, 7.744, 0.0], [0.0, 0.0, 28.319]], "elements": ["O", "O", "Y", "Y", "O", "O", "Si", "Si", "O", "O", "O", "O", "O", "O", "Si", "Si", "O", "O", "Y", "Y", "O", "O", "O", "O", "Y", "Y", "O", "O", "Si", "Si", "O", "O", "O", "O", "O", "O", "Si", "Si", "O", "O", "Y", "Y", "O", "O", "O", "O", "Y", "Y", "O", "O", "Si", "Si", "O", "O", "O", "O", "O", "O", "Si", "Si", "O", "O", "Y", "Y", "O", "O", "W", "W", "W", "W", "W", "W", "W", "W", "W", "W", "W", "W", "W", "W", "W", "W", "W", "W", "W", "W", "W", "W", "W", "W", "W", "W", "W", "W", "W", "W", "W", "W", "W", "W", "W", "W", "W", "W", "W", "W", "W", "W", "W", "W", "W", "W", "W", "W", "W", "W", "W", "W"], "positions_angstrom": [[1.172, 7.568, 5.5], [-4.476, 7.568, 5.5], [1.743, 5.251, 6.072], [-3.905, 5.251, 6.072], [0.054, 3.976, 5.797], [-0.826, 11.721, 5.797], [-3.348, 8.263, 6.473], [2.3, 8.263, 6.473], [-2.454, 6.92, 6.782], [3.194, 6.92, 6.782], [-2.076, 9.35, 6.3], [-1.197, 1.606, 6.3], [-3.368, 11.599, 6.63], [-2.489, 3.855, 6.63], [-1.887, 11.01, 6.777], [-1.007, 3.266, 6.777], [-4.32, 8.92, 7.596], [1.328, 8.92, 7.596], [-0.486, 7.64, 7.173], [-6.134, 7.64, 7.173], [0.812, 6.021, 7.923], [-4.836, 6.021, 7.923], [-0.431, 3.315, 8.317], [-1.31, 11.06, 8.317], [1.426, 2.353, 9.202], [0.546, 10.097, 9.202], [-1.005, 8.388, 9.217], [-0.126, 0.644, 9.217], [1.464, 5.828, 9.404], [-4.184, 5.828, 9.404], [2.34, 4.454, 9.479], [-3.308, 4.454, 9.479], [2.429, 7.075, 9.834], [-3.219, 7.075, 9.834], [-3.177, 9.674, 10.265], [2.593, 9.616, 10.528], [-2.274, 8.322, 10.226], [3.478, 8.232, 10.321], [0.199, 5.73, 10.434], [-0.669, 13.456, 10.465], [-2.21, 11.768, 10.193], [-1.313, 4.05, 10.388], [0.504, 2.918, 11.364], [-0.572, 10.626, 11.164], [-1.744, 8.037, 11.717], [4.232, 7.925, 11.762], [-0.137, 6.746, 12.45], [-1.163, 13.976, 12.628], [-2.889, 12.522, 12.098], [-1.816, 4.968, 12.346], [0.724, 3.105, 12.954], [-0.205, 10.323, 12.712], [-4.582, 10.079, 13.697], [0.687, 8.994, 12.715], [1.114, 4.698, 13.26], [0.599, 11.675, 13.248], [2.052, 6.864, 12.659], [-3.835, 6.478, 12.967], [2.57, 5.427, 13.102], [-2.996, 5.129, 13.487], [-1.423, 10.095, 13.778], [-0.659, 2.838, 13.77], [-3.025, 8.53, 13.46], [2.75, 8.898, 13.23], [3.611, 5.695, 14.334], [-1.228, 7.013, 14.352], [7.763, 14.686, 16.021], [5.759, 12.857, 16.148], [3.812, 11.051, 15.835], [6.578, 17.02, 16.165], [4.642, 15.268, 16.0], [2.689, 13.465, 15.88], [0.729, 11.711, 15.975], [3.479, 17.699, 15.899], [1.521, 15.894, 16.33], [-0.365, 14.091, 16.139], [2.347, 20.015, 16.067], [6.906, 10.449, 15.936], [4.955, 8.632, 16.095], [4.542, 6.608, 18.304], [7.342, 12.56, 18.285], [5.363, 10.785, 18.267], [3.41, 9.013, 18.298], [6.216, 14.95, 18.333], [4.235, 13.156, 18.263], [2.261, 11.401, 18.262], [5.06, 17.345, 18.299], [3.139, 15.547, 18.326], [1.139, 13.739, 18.313], [3.932, 19.706, 18.287], [1.971, 17.956, 18.325], [-0.029, 16.176, 18.357], [7.761, 14.657, 20.583], [5.792, 12.87, 20.583], [3.822, 11.083, 20.583], [6.622, 17.04, 20.583], [4.652, 15.253, 20.583], [2.683, 13.466, 20.583], [0.713, 11.679, 20.583], [3.513, 17.636, 20.583], [1.543, 15.849, 20.583], [-0.426, 14.062, 20.583], [2.373, 20.019, 20.583], [6.931, 10.487, 20.583], [4.962, 8.7, 20.583], [4.547, 6.615, 22.819], [7.346, 12.572, 22.819], [5.377, 10.785, 22.819], [3.408, 8.998, 22.819], [6.207, 14.955, 22.819], [4.237, 13.168, 22.819], [2.268, 11.381, 22.819], [5.067, 17.338, 22.819], [3.098, 15.551, 22.819], [1.128, 13.764, 22.819], [3.928, 19.721, 22.819], [1.958, 17.934, 22.819], [-0.011, 16.147, 22.819]]}, "structure_relaxed_by_DFT": {"cell_angstrom": [[4.769, 7.744, 0.0], [-6.528, 7.744, 0.0], [0.0, 0.0, 28.319]], "elements": ["O", "O", "Y", "Y", "O", "O", "Si", "Si", "O", "O", "O", "O", "O", "O", "Si", "Si", "O", "O", "Y", "Y", "O", "O", "O", "O", "Y", "Y", "O", "O", "Si", "Si", "O", "O", "O", "O", "O", "O", "Si", "Si", "O", "O", "Y", "Y", "O", "O", "O", "O", "Y", "Y", "O", "O", "Si", "Si", "O", "O", "O", "O", "O", "O", "Si", "Si", "O", "O", "Y", "Y", "O", "O", "W", "W", "W", "W", "W", "W", "W", "W", "W", "W", "W", "W", "W", "W", "W", "W", "W", "W", "W", "W", "W", "W", "W", "W", "W", "W", "W", "W", "W", "W", "W", "W", "W", "W", "W", "W", "W", "W", "W", "W", "W", "W", "W", "W", "W", "W", "W", "W", "W", "W", "W", "W"], "positions_angstrom": [[1.172, 7.568, 5.5], [-4.476, 7.568, 5.5], [1.743, 5.251, 6.072], [-3.905, 5.251, 6.072], [0.054, 3.976, 5.797], [-0.826, 11.721, 5.797], [-3.348, 8.263, 6.473], [2.3, 8.263, 6.473], [-2.454, 6.92, 6.782], [3.194, 6.92, 6.782], [-2.076, 9.35, 6.3], [-1.197, 1.606, 6.3], [-3.368, 11.599, 6.63], [-2.489, 3.855, 6.63], [-1.887, 11.01, 6.777], [-1.007, 3.266, 6.777], [-4.32, 8.92, 7.596], [1.328, 8.92, 7.596], [-0.486, 7.64, 7.173], [-6.134, 7.64, 7.173], [0.812, 6.021, 7.923], [-4.836, 6.021, 7.923], [-0.431, 3.315, 8.317], [-1.31, 11.06, 8.317], [1.426, 2.353, 9.202], [0.546, 10.097, 9.202], [-1.005, 8.388, 9.217], [-0.126, 0.644, 9.217], [1.464, 5.828, 9.404], [-4.184, 5.828, 9.404], [2.34, 4.454, 9.479], [-3.308, 4.454, 9.479], [2.429, 7.075, 9.834], [-3.219, 7.075, 9.834], [-3.185, 9.651, 10.316], [2.583, 9.626, 10.487], [-2.259, 8.308, 10.229], [3.47, 8.242, 10.318], [0.204, 5.749, 10.449], [-0.674, 13.458, 10.458], [-2.194, 11.792, 10.185], [-1.308, 4.083, 10.401], [0.477, 2.891, 11.3], [-0.589, 10.602, 11.114], [-1.723, 7.985, 11.704], [4.212, 7.919, 11.755], [-0.208, 6.718, 12.629], [-1.231, 13.963, 12.696], [-2.905, 12.486, 12.067], [-1.817, 5.029, 12.326], [0.657, 3.086, 12.898], [-0.194, 10.288, 12.654], [-4.633, 10.092, 13.62], [0.646, 8.929, 12.64], [1.047, 4.675, 13.175], [0.68, 11.593, 13.159], [2.0, 6.83, 12.585], [-3.888, 6.458, 12.971], [2.507, 5.389, 13.015], [-3.011, 5.114, 13.472], [-1.436, 10.081, 13.692], [-0.721, 2.793, 13.69], [-3.134, 8.602, 13.259], [2.694, 8.849, 13.222], [3.493, 5.63, 14.29], [-1.657, 7.29, 14.537], [7.781, 14.605, 15.979], [5.746, 12.768, 16.087], [3.831, 10.955, 15.827], [6.608, 16.924, 16.121], [4.646, 15.192, 16.02], [2.697, 13.329, 15.868], [0.754, 11.6, 15.961], [3.522, 17.646, 15.81], [1.64, 15.775, 16.127], [-0.34, 13.99, 16.071], [2.355, 19.942, 16.01], [6.923, 10.362, 15.895], [4.996, 8.538, 16.042], [4.578, 6.516, 18.247], [7.379, 12.462, 18.221], [5.393, 10.694, 18.223], [3.436, 8.915, 18.248], [6.25, 14.853, 18.286], [4.265, 13.069, 18.217], [2.288, 11.3, 18.22], [5.084, 17.245, 18.248], [3.143, 15.458, 18.255], [1.166, 13.663, 18.246], [3.957, 19.608, 18.226], [1.991, 17.844, 18.226], [0.003, 16.08, 18.269], [7.786, 14.562, 20.528], [5.817, 12.775, 20.528], [3.848, 10.988, 20.528], [6.647, 16.945, 20.528], [4.678, 15.158, 20.528], [2.708, 13.37, 20.528], [0.739, 11.583, 20.528], [3.538, 17.54, 20.528], [1.569, 15.753, 20.528], [-0.401, 13.966, 20.528], [2.398, 19.923, 20.528], [6.957, 10.392, 20.528], [4.987, 8.605, 20.528], [4.572, 6.52, 22.763], [7.372, 12.477, 22.763], [5.402, 10.69, 22.763], [3.433, 8.902, 22.763], [6.232, 14.86, 22.763], [4.263, 13.072, 22.763], [2.293, 11.285, 22.763], [5.092, 17.242, 22.763], [3.123, 15.455, 22.763], [1.154, 13.668, 22.763], [3.953, 19.625, 22.763], [1.984, 17.838, 22.763], [0.014, 16.051, 22.763]]}, "notes_on_the_results": {"warnings": ["This interface has reacted: the film has pulled 1 O out of place, breaking each one's shortest bond to the ceramic. So these works are not those of an intact interface.", "The ceramic's top, from which the height is taken, is at its highest O, and 0.43 Å above the bare face's. Of the atoms in its outer 1 Å, 3 of 8 O have risen by 0.18 to 0.43 Å, 1 of 1 Si has risen by 0.37 Å, 3 of 8 O have sunk by 0.15 to 0.67 Å and 2 of 2 Y have sunk by 0.26 to 0.29 Å. The rest have kept their heights within 0.1 Å."]}, "run_times": ["search of a film's placings with PET-MAD (118 atoms): 175 s on 16 vCPUs (AMD EPYC).", "r²SCAN+rVV10 relaxation of a slab, 6 runs (52 to 118 atoms): 43 to 895 s each on 16 vCPUs (AMD EPYC).", "r²SCAN+rVV10 levels of a slab (118 atoms): 67 s on 16 vCPUs (AMD EPYC)."]}